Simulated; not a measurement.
{"formula": "Sr3YCoO6", "space_group": "R-3c", "property": "band gap under pressure", "method": {"name": "r²SCAN+U (U = 2.3 eV on Co), from cells of slightly less and more volume with the shape and atoms relaxed, at 0 K", "program": "dft", "known_error": "In our tests of r²SCAN on nine mostly stiff crystals without moments, the gap's dE/d ln V was on average 1.0 eV from the measured one and its dE/dP 7 meV per GPa, though a soft crystal's error per GPa can be many times that."}, "notes": ["The remaining notes are on the crystal's structure and ground state.", "In a compound of low-spin Fe, Co or Ni without moments, the gap in r²SCAN+U can be too wide as well as too narrow."], "caution": "Some of these results are doubtful; see the notes after them.", "values": {"gap_slope_with_pressure_meV_per_GPa": 5.5, "gap_slope_with_log_volume_eV": -0.67, "least_direct_gap_slope_with_log_volume_eV": -0.88, "hydrostatic_bulk_modulus_GPa": 121}, "structure": {"cell": {"a": 9.689, "c": 11.137}, "sites": [["Sr", "18e", 0.3689, 0, 0.25], ["Y", "6a", 0, 0, 0.25], ["Co", "6b", 0, 0, 0], ["O", "36f", 0.0214, 0.1736, 0.393]], "relaxed_in": "r²SCAN+U (U = 2.3 eV on Co)", "starting_structure": "a guess, made by putting other elements into another crystal's structure, and relaxing or resizing it with learned potentials"}, "ground_state": {"method": "r²SCAN+U", "program": "dft", "energy_above_hull_meV_per_atom": 0, "band_gap_eV": 2.98, "magnetic_order": "none"}, "notes_on_the_results": {"notes": ["With 2% less and more volume (steps of 0.02 in ln V), and the shape and atoms relaxed, the pressure changes by +2.53 and −2.32 GPa, which is a bulk modulus of 121 GPa. Each 1% of volume changes a by 0.38% and c by 0.24%.", "The r²SCAN+U gap changes by +13 meV when squeezed and by −14 meV when stretched, so dE/d ln V is −0.67 eV and dE/dP is 5.5 meV per GPa.", "The least direct gap changes by +14 meV when squeezed and by −21 meV when stretched, so its dE/d ln V is −0.88 eV and its dE/dP is 7.3 meV per GPa.", "A slope of under 1 eV in the volume is within the method's error, so even its sign is unsure."]}, "run_times": {"this_property": ["r²SCAN+U relaxation in a fixed cell, 5 runs (22 atoms, 128 k-points): from 10 s (1 step) to 18 s (3 steps) on 16 vCPUs (AMD EPYC), summing to 66 s.", "r²SCAN+U single point with band energies, 3 runs (22 atoms, 128 k-points, bands at 26 k-points): 10 to 14 s each on 16 vCPUs (AMD EPYC), summing to 35 s.", "Together these used 27 vCPU-minutes."]}}